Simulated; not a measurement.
{"title": "Electromigration: the electrons' wind on Cu as it jumps into a vacancy of CuAl", "method": "Plane-wave PAW DFT, at 570 eV with a Fermi–Dirac smearing of 0.1 eV and no spin–orbit coupling, in a cell of 100 sites at the cold lattice. r²SCAN relaxed this named jump's ends, from shaken starts, and its path, by a nudged elastic band of five images that also tried three routes to the side, and searched its start and top for lower electronic states. Other routes through the crystal weren't searched here. On a spline through that band, and with no further relaxation, 11 images gave self-consistent Hamiltonians on 4×4×4 k-points, which the program projected on s, p and d orbitals on 2×2×2. The highest energy is that of a parabola through the top three. The wind is from our own script, and not from that program. It sets each Hamiltonian into the infinite crystal, solves for the scattered waves at the Fermi level (broadened by 0.06 eV) to all orders, fills them as a current would with one relaxation time for all, and sums their work on the atom and its yielding neighbours. Between images it interpolates the Hamiltonians by a cubic, and takes more points of that wherever the force peaks. PBEsol, RPBE and LAK take the same path, scaled to each one's own volume of the crystal, and start from the same spin state. This is a jump in the bulk, whereas atoms in a thin line mostly move along its boundaries and faces. LAK's energies aren't given.", "our tests": "From cells of 64 sites to ones of 108 or 125, r²SCAN's K changed by 1 to 11% for the own atoms of Al, Cu and Mo, by 9 µΩ·cm (over half of a value near zero) for Rh's, and by 40% for Ni in NiAl. From about 100 sites to twice as many, it changed by 7% for that jump and by 4% for one of Al in CuAl2. Twice as many images changed it by 2% or less for Mn in Cu and Nb in Al3Nb, by 3 and 12 µΩ·cm (17% and nearly all, of values near zero) for Ir in IrAl and Rh in RhSi, and by 6 to 48% for Co in Cu, Rh, Ir, W and Co2Si, whose electronic state seems to switch on the way. A band of 11 images changed it by at most 5% in five crooked jumps, and twice the broadening raised Mo's by 11%. On unrelaxed jumps in PBEsol, a rough second route through the program's own linear response gave the force at the top within about 15% in Cu and Al and 35% in Mo. The single relaxation time is untested, and matters most where electrons and holes nearly cancel.", "lab check": "This method missed its lab check. Against 14 firmly measured effective charges times resistivities, nearly all in noble or simple metals, the main method had the wrong sign in 1 (sodium, whose cold cell distorted), and erred by a factor of 1.7 on average, with a wrong sign counted as tenfold. Against 14 less certain ones it had the wrong sign in 4, and the factor was 3.3. In transition metals its sign was wrong in 3 of 4. Most measurements include the direct force, and laboratories differ severalfold. We found none for Ru, Mo, Rh, Ir, W or a compound.", "host": {"formula": "CuAl", "structure": "space group C2/m", "space group": "C2/m (12)", "a, b and c in r²SCAN, Å": [11.977, 4.065, 6.856], "α, β and γ, degrees": [90.0, 124.9, 90.0]}, "jump": {"sites": "from the Cu site 2a to the Cu site 4i (number 2)", "length, Å": 2.54, "in units of a, b and c": [0.11, 0.0, -0.23], "its path, in r²SCAN": "With its copies this jump leads only among a few sites, so it carries no matter by itself."}, "result": {"about": "K is the current's work over the whole jump, divided by the jump's length, the charge e and the current density. It's negative where the atom is pushed along the electrons' flow, towards the anode, and K over the metal's resistivity is the wind's part of this jump's effective charge Z*. The field's direct force isn't in it. An element's measured Z* combines all the jumps that carry it through the crystal, and a solute's also has the flow of vacancies around it.", "the wind's coefficient K, in µΩ·cm, for a current along the jump": {"r²SCAN": -112, "PBEsol": -109, "RPBE": -103, "LAK": -106}, "K with the Fermi level 0.05 eV lower and higher, in r²SCAN": [-112, -114], "direction": "As calculated, with the current along the jump, the wind pushes it along the electrons' flow in each method, and their range is 8% of their mean.", "the size of its mean force at 10 MA/cm², in r²SCAN, eV/µm": 0.11, "the highest energy over the start, with no current, eV": {"r²SCAN": 1.22, "PBEsol": 1.12, "RPBE": 0.94}, "rates": {"about": "The common logarithm of (kT/h) exp(−E/kT), per second, for this jump once the vacancy is there, with the highest energy as E. The prefactor is assumed, so it may be a power of ten or two off. In our tests, larger cells changed such barriers by up to 7%, or by up to about 2.5 powers of ten at 105 °C.", "105 °C": {"r²SCAN": -3.4, "PBEsol": -2.0, "RPBE": 0.4}, "400 °C": {"r²SCAN": 4.0, "PBEsol": 4.8, "RPBE": 6.1}}, "the highest energy over the end, for the jump back, eV": {"r²SCAN": 0.88, "PBEsol": 0.85, "RPBE": 0.68}}, "along the path, in r²SCAN": {"the atom's progress along the jump at each image, Å": [0.0, 0.14, 0.32, 0.59, 0.9, 1.22, 1.53, 1.83, 2.12, 2.37, 2.55], "energy at each image, eV": [0.0, 0.07, 0.26, 0.54, 0.85, 1.13, 1.22, 1.05, 0.72, 0.44, 0.34], "K in each stretch between images, µΩ·cm": [39, 8, -50, -128, -194, -219, -185, -112, -59, -35], "its nearest atoms in r²SCAN, Å": {"at the start": ["2 Al at 2.46", "1 Al at 2.48", "1 Al at 2.49", "1 Cu at 2.52", "1 Al at 2.54", "2 Cu at 2.55", "1 Al at 2.59"], "at the top": ["3 Al at 2.36", "1 Cu at 2.51", "2 Al at 2.64"]}, "the whole defect's resistivity, µΩ·cm per at.%": {"by our script, with Ziman's formula, along the jump": {"at the start": 2.81, "at the middle image": 9.69}, "at the start, as a mean over directions": {"by that formula": 2.98, "by the program's own solver, in r²SCAN": 2.88}}}, "series": ["The electrons' wind on the host atoms in conductors for wiring"], "structures, in r²SCAN": {"crystal": {"primitive vectors, Å": [[0.0, -4.0646, 0.0], [-5.9887, 2.0323, 0.0005], [-2.067, 2.0323, -5.6235]], "atoms, Å": ["Al -4.0278 0 -2.8115", "Al -2.0112 -2.0323 -3.0278", "Al -6.0445 2.0323 -2.5952", "Al -1.4504 -2.0323 -0.0246", "Al -6.6052 2.0323 -5.5984", "Cu 0 0 0", "Cu -5.9096 0 -4.2724", "Cu -2.146 0 -1.3506", "Cu -3.792 -2.0323 -1.2823", "Cu -4.2636 2.0323 -4.3407"], "supercell, in primitive vectors": [[-2, 0, 1], [3, 0, 1], [1, 2, 0]]}, "the jump's two sites, Å": [[0.0, 0.0, 0.0], [2.1967, -0.0, -1.2829]], "the atom and its nearest at the start, from its first site": ["Cu 0.006 0 0.012", "Al 1.501 1.946 -0.071", "Al 1.499 -1.947 -0.071", "Al -1.436 2.023 -0.023", "Al -1.435 -2.025 -0.023", "Cu 2.132 -0.001 1.369", "Al -0.001 0.002 -2.523", "Cu -2.149 0 -1.352", "Cu -2.209 0 1.275", "Al 0.049 -0.001 2.599", "Al -1.961 2.027 2.812", "Al -1.961 -2.027 2.812", "Al 1.98 -1.996 -2.812", "Al 1.981 1.997 -2.814", "Cu 0.013 4.044 -0.002", "Cu 0.013 -4.045 -0.002", "Al 2.009 -2.022 3.025", "Al 2.009 2.026 3.025", "Al -2.009 2.016 -3.029", "Al -2.008 -2.018 -3.029"], "the atom and its nearest at the top, from its first site": ["Cu 1.159 0 -0.952", "Al -0.255 0 -2.843", "Al 1.513 -2.077 0.116", "Al 1.514 2.078 0.117", "Cu 2.154 0 1.357", "Al 1.835 1.889 -2.669", "Al 1.836 -1.889 -2.67", "Al -1.327 1.936 -0.046", "Al -1.328 -1.939 -0.049", "Cu -2.165 0 -1.347", "Al 3.899 -0.002 -2.951", "Cu 3.837 -2.049 -1.358", "Cu 3.838 2.052 -1.359", "Al 4.479 0 -0.074", "Cu 1.721 0 -4.38", "Al 0.03 0 2.516", "Cu -2.208 0 1.229", "Cu 3.814 -2.037 1.293", "Cu 3.814 2.038 1.294", "Cu 0.078 -2.052 -4.312", "Cu 0.078 2.052 -4.312"]}, "run_times": ["r²SCAN relaxation of the perfect crystal (10 atoms): 43 s on 8 vCPUs (AMD EPYC).", "r²SCAN relaxations and nudged elastic band in the DFT code (99 atoms): 3,868 s on 16 vCPUs (AMD EPYC).", "r²SCAN single points along a jump, with their models in local orbitals, in the DFT code (99 atoms): 8,200 s on 32 vCPUs (Intel Xeon).", "PBEsol stresses of the perfect crystal, for its volume, in the DFT code (10 atoms): 108 s on 8 vCPUs (AMD EPYC).", "PBEsol single points along a jump, with their models in local orbitals, in the DFT code (99 atoms): 5,141 s on 32 vCPUs (Intel Xeon).", "RPBE stresses of the perfect crystal, for its volume, in the DFT code (10 atoms): 80 s on 8 vCPUs (AMD EPYC).", "RPBE single points along a jump, with their models in local orbitals, in the DFT code (99 atoms): 3,254 s on 32 vCPUs (Intel Xeon).", "LAK stresses of the perfect crystal, for its volume, in the DFT code (10 atoms): 170 s on 8 vCPUs (AMD EPYC).", "LAK single points along a jump, with their models in local orbitals, in the DFT code (99 atoms): 2,424 s on 32 vCPUs (Intel Xeon).", "r²SCAN residual resistivity in the DFT code (99 atoms): 342 s on 16 vCPUs (AMD EPYC)."]}